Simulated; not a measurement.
{"formula": "CaZnAs", "space_group": "C2/m", "property": "spin–orbit splittings at the band edges", "method": {"name": "r²SCAN with spin–orbit coupling", "program": "dft", "known_error": "In our tests on 11 semiconductors with no atom heavier than tellurium, r²SCAN's split-off energies were typically 5% under the measured ones (in Carrier and Wei, arXiv:cond-mat/0403409), while its gaps are usually too narrow, and its spin splittings have had only one test against measurement (Sakano et al., arXiv:1205.3005)."}, "notes": ["The bands, and so the gap, were made self-consistent with spin–orbit coupling, with no atom moved.", "The crystal has an inversion, which with time reversal keeps every level twofold, so no band's spins are split.", "Coordinates of k are in the reciprocal axes of the conventional cell."], "values": {"r²SCAN_gap_without_the_coupling_eV": 0.63, "r²SCAN_gap_with_the_coupling_eV": 0.62, "valence_top_at": "zone-boundary point k = (1, 0, 0)", "conduction_bottom_at": "zone-boundary point k = (0, 0, 0.5)", "valence_spin_splitting_meV": 0, "valence_spin_splitting_coefficient_α_eV_Å": 0, "conduction_spin_splitting_meV": 0, "conduction_spin_splitting_coefficient_α_eV_Å": 0}, "structure": {"cell": {"a": 10.035, "b": 4.213, "c": 6.537, "beta": 100.32}, "sites": [["Ca", "4i", 0.1211, 0, 0.2845], ["Zn", "4i", 0.3887, 0, 0.0662], ["As", "4i", 0.1743, 0, 0.7484]], "relaxed_in": "r²SCAN", "starting_structure": "a calculated one from the Open Quantum Materials Database"}, "ground_state": {"method": "r²SCAN", "program": "dft", "energy_above_hull_meV_per_atom": 80, "magnetic_order": "none"}, "notes_on_the_results": {"notes": ["Without the coupling, neither edge is a threefold level that lies clear of the other bands, so no split-off energy is given.", "The remaining notes are on the crystal's structure and ground state.", "At its size, the gap in r²SCAN is typically 20 to 40% too narrow, by our tests, and can be under half the real one."]}, "run_times": {"this_property": ["r²SCAN+SOC single point with band energies (6 atoms, 108 k-points, with a search for the band edges over many further k-points): 12 s on 16 vCPUs (AMD EPYC)."]}}